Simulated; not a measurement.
{"formula": "Y2AgIn", "space_group": "Fm-3m", "property": "orbital make-up of the electronic states", "method": {"name": "r²SCAN, with Löwdin's projections of the states", "program": "our DFT code", "known_error": "In our tests on 61 crystals, our DFT code and VASP agreed within 0.05 eV on a centre and 1 point on a share nine times in ten, but another choice of orbitals often changes a share by 10 to 60% of itself, and typically moves a centre by 0.1 eV, or by 0.3 for an early metal's d and 0.7 for a metal's p."}, "notes": ["Our DFT code projects the states on free atoms' orbitals, made orthogonal by Löwdin's method, and our own script averages over energy, so counts and shares are approximate.", "A shell's centre is the mean energy of the middle 80% of its filled states, over all its element's atoms, and its marks are the means around their 10% and 90% points. Its count includes its share of the bonds, so a formally empty shell has one too.", "Energies are from the Fermi level, and states are counted down to −12 eV, or −17 for Y 4d, In 5s and In 5p. A shell may have gaps between its marks, so its centre is a mean and needn't be a level. Weight in a distant band can pull a mark far out, and the centre too.", "Densities of states are of both spins, and are converged to about 5%, except beside narrow peaks and in dips. Those at the Fermi level are averaged over about 0.1 eV, so beside a steep edge they take in its tail.", "The rest of the states lies in shells that aren't named, such as most elements' outer s, or in no orbital, as between the atoms. Most metals' empty p shells aren't projected on, so their neighbours' counts and shares take in part of that weight.", "The d shell of Y is wide enough to take in part of the neighbours' states, so its weight in the filled states and at the Fermi level can be too high.", "These states are calculated without spin–orbit coupling, which would split In 5p."], "caution": "The crystal's structure or ground state is in some doubt; see the notes after the results.", "values": {"filled_shells": {"Y 4d": {"electrons_per_atom": 2.0, "centre_eV": -2.02, "lower_mark_eV": -5.3, "upper_mark_eV": -0.4}, "Ag 4d": {"electrons_per_atom": 9.8, "centre_eV": -5.1, "lower_mark_eV": -5.2, "upper_mark_eV": -4.7}, "In 5s": {"electrons_per_atom": 1.2, "centre_eV": -5.9, "lower_mark_eV": -6.9, "upper_mark_eV": -3.5}, "In 5p": {"electrons_per_atom": 2.8, "centre_eV": -1.85, "lower_mark_eV": -4.2, "upper_mark_eV": -0.6}}, "states_at_the_fermi_level_per_eV_per_atom": 0.6, "mean_states_per_eV_per_atom_in_ranges_from_the_fermi_level": {"−1.5 to 0 eV": 0.6, "−0.3 to 0 eV": 0.33, "0 to 0.3 eV": 1.06, "0 to 1.5 eV": 0.87}, "shares_at_the_fermi_level_percent": {"Y 4d": 83, "In 5p": 5, "Ag 4d": 3, "the rest": 9}, "states_at_the_fermi_level_per_eV_per_atom_of_its_element": {"Y 4d": 0.99, "Ag 4d": 0.062, "In 5s": 0.009, "In 5p": 0.11}}, "structure": {"cell": {"a": 7.409}, "sites": [["Y", "8c", 0.25, 0.25, 0.25], ["Ag", "4a", 0, 0, 0], ["In", "4b", 0.5, 0.5, 0.5]], "relaxed_in": "r²SCAN", "starting_structure": "a calculated one from the Open Quantum Materials Database"}, "ground_state": {"method": "r²SCAN", "program": "our DFT code", "energy_above_hull_meV_per_atom": 0, "magnetic_order": "none"}, "notes_on_the_results": {"notes": ["Within 1.5 eV of the Fermi level the density of states, per eV and atom and averaged over about 0.1 eV, is highest (1.35) at +1.15 eV. Within 1.5 eV of the Fermi level it is lowest (0.26) at −0.20 eV.", "The remaining notes are on the crystal's structure and ground state.", "Learned potentials relaxed some other structures of this formula and put them higher, and DFT didn't calculate them, so one may still be lower."]}, "run_times": {"this_property": ["Our DFT code, r²SCAN single point with density of states (4 atoms, 8×8×8 k-mesh, 15×15×15 k-mesh for the density of states): 10 s on 4 vCPUs (AMD EPYC)."]}}